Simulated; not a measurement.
{"formula": "K2H7P3O9", "space_group": "P-1", "property": "lattice thermal conductivity", "of": {"temperature_K": 600}, "method": {"name": "the phonons' Boltzmann equation with three-phonon, four-phonon and isotope scattering, and wave-like tunnelling between branches, on forces from r²SCAN", "program": "The DFT code, phono3py 4.13 and FourPhonon 1.3, with our own scripts for the force constants", "known_error": "In our tests near 300 K, some in PBEsol, crystals that were too anharmonic for this method or had imaginary modes came out at 0.3 to 4 times the measured value."}, "notes": ["An element's sites are numbered in the order in which the structure lists them.", "Wavevectors q are in the reciprocal axes of the conventional cell.", "The remaining notes are on the crystal's structure and ground state.", "The gap in r²SCAN is typically 20 to 30% too narrow, by our tests."], "caution": "Some of these results are doubtful; see the notes after them.", "values": {"conductivity_W_per_m_K": null}, "structure": {"cell": {"a": 7.601, "b": 8.504, "c": 8.984, "alpha": 78.63, "beta": 67.39, "gamma": 87.57}, "sites": [["K", "2i", 0.0871, 0.0784, 0.152], ["K", "2i", 0.1842, 0.5972, 0.0971], ["H", "2i", 0.1549, 0.5885, 0.5035], ["H", "2i", 0.202, 0.2554, 0.6355], ["H", "2i", 0.2497, 0.9146, 0.4222], ["H", "2i", 0.3531, 0.2949, 0.2503], ["H", "2i", 0.4243, 0.5186, 0.6628], ["H", "2i", 0.4293, 0.9147, 0.6239], ["H", "2i", 0.4485, 0.8228, 0.2101], ["P", "2i", 0.0337, 0.7189, 0.5158], ["P", "2i", 0.3558, 0.3658, 0.7555], ["P", "2i", 0.4398, 0.8955, 0.7785], ["O", "2i", 0.0035, 0.2406, 0.6408], ["O", "2i", 0.1338, 0.3213, 0.3228], ["O", "2i", 0.1521, 0.8601, 0.5299], ["O", "2i", 0.178, 0.3747, 0.9013], ["O", "2i", 0.2465, 0.9078, 0.9072], ["O", "2i", 0.3362, 0.264, 0.6354], ["O", "2i", 0.401, 0.9895, 0.2388], ["O", "2i", 0.4711, 0.7038, 0.2026], ["O", "2i", 0.4933, 0.2825, 0.1878]], "relaxed_in": "r²SCAN", "starting_structure": "a measured one from the Crystallography Open Database"}, "ground_state": {"method": "r²SCAN", "program": "dft", "energy_above_hull_meV_per_atom": 18, "magnetic_order": "none"}, "notes_on_the_results": {"notes": ["The conductivity isn't settled, since the calculation gives its phonons a mean width of 40.0% of their frequencies, counting none as over 100%, which is too wide for the method, whose limit is 8%. That width may be the method's error, since the crystal has stiff bonds, with phonons up to 3072 cm⁻¹, and where such bonds swing, as in a molecular ion, this method can overstate four-phonon scattering. Without four-phonon scattering, whose calculated rates are unsure once they are so high, the mean width would be 6.7%. The fitted force constants give no imaginary phonon.", "The solution itself came to 1.57 W/(m K), as a mean over directions. That and the figures below may be far off, and count as no values. In our tests, crystals that were too anharmonic mostly came out at 0.4 to 0.9 times their measured conductivities, but CuI at 4 times. The force constants were fitted to the forces in 142 randomly displaced supercells, with Born charges found by perturbation theory with r²SCAN.", "By direction, the solution came to 1.72 W/(m K) along a, 1.60 along b and 1.27 along c, and its principal values are 1.26, 1.61 and 1.85. The lowest lies 7° from c.", "The heat capacity is 2.43 MJ/(m³ K). In displacements as large as classical thermal motion's, the cubic forces are 23% of the harmonic ones. The strongest bonds set that figure, which says little of a loosely held atom. Over all the modes, most of which carry little heat, the phonons' widths are on average 40.0% of their frequencies, and would be 6.7% without four-phonon scattering. Four-phonon collisions make 61% of the scattering of those that carry the heat.", "Half of the heat is carried by phonons below 35 cm⁻¹, and nine tenths below 170, in a spectrum that reaches 3072 and whose widest gap runs from 1320 to 2435. Half is carried by free paths of over 1.5 nm, in modes that hold 0.42% of the heat capacity. Half is carried by phonons that are faster than 2.0 km/s, and half by those that live longer than 0.74 ps. These medians follow whichever modes still carry the heat, so more scattering can raise them.", "By frequency, in steps of 100 cm⁻¹ from zero, the shares of the heat are 85, 6, 2, 0, 2 and 2%, with 4% above 600. By branch, counted from the lowest at each wavevector, the first 6 carry 26, 28, 21, 1, 2 and 1%, and the other 120 together 21%.", "These are the 8 modes with the largest shares of the heat on this mesh of 125 wavevectors, each with its number of equivalent wavevectors, its frequency, speed and lifetime, and their joint share: branch 3 at q = (0, 0, 1/5), ×2, 32 cm⁻¹, 3.6 km/s, 1.6 ps, 6.8%; branch 3 at q = (0, 1/5, 1/5), ×2, 37 cm⁻¹, 3.4 km/s, 1.0 ps, 3.8%; branch 2 at q = (0, 1/5, 1/5), ×2, 23 cm⁻¹, 2.3 km/s, 2.2 ps, 3.7%; branch 1 at q = (1/5, 0, 1/5), ×2, 17 cm⁻¹, 1.7 km/s, 3.1 ps, 3.2%; branch 2 at q = (0, 0, 1/5), ×2, 20 cm⁻¹, 2.4 km/s, 1.6 ps, 2.9%; branch 1 at q = (0, 0, 1/5), ×2, 16 cm⁻¹, 1.9 km/s, 2.5 ps, 2.9%; branch 1 at q = (1/5, 0, 0), ×2, 18 cm⁻¹, 2.1 km/s, 1.7 ps, 2.8%; branch 1 at q = (0, 1/5, 0), ×2, 12 cm⁻¹, 1.6 km/s, 2.9 ps, 2.6%. The modes nearest Γ also stand for the longer waves that the mesh misses, so their shares, and those of the lowest frequencies, depend on the mesh. The four-phonon rates are sampled at random, so the lifetime and share of a mode that is scattered mostly that way can be far off.", "It would be 12% higher without four-phonon scattering, the same with one isotope of each element, and the same by relaxation times. Tunnelling between modes gives 96% of it, or 1.5 W/(m K), which is left out of the shares of the heat above. In grains of 100 nm, whose walls scatter every phonon, it is 1.57 W/(m K), or 100% as much. That includes 1.5 W/(m K) of tunnelling, which was calculated again with the walls' scattering added to the modes' widths. Of the heat in those grains, tunnelling aside, half is carried below 36 cm⁻¹ and nine tenths below 173, and the lowest three branches carry 74%. With tunnelling, the conductivity within such a grain is 1.72 W/(m K) along a, 1.60 along b and 1.27 along c. Tunnelling isn't calculated again for the mean values without four-phonon scattering and with one isotope of each element, but is held at 1.5 W/(m K).", "By the fitted force constants, the lowest optical mode at Γ is 53 cm⁻¹, with 61% of its kinetic energy on O (18% on O6 and 16% on O8) and 33% on P (21% on P2 and 10% on P3); and the lowest mode of the waves that double the cell, at q = (0, 1/2, 0), is 24 cm⁻¹, moving the atoms mostly along a, with 47% of its kinetic energy on O, 29% on P (11% on P3) and 22% on K (15% on K1). Under 40 cm⁻¹ the fit can be off by tens of cm⁻¹, and can hide a weak instability. A mode can be low because its atoms are heavy, so these shares needn't show which atom is held most loosely.", "At 600 K its phonons are strongly damped. Heat then also shifts their frequencies, which is left out, and can change the value by a third or more. The widths and the four-phonon share may be too high, and the conductivity too low, since the crystal has stiff bonds, with phonons up to 3072 cm⁻¹, and where such bonds swing, as in a molecular ion, this method can overstate four-phonon scattering. Hydrogen's zero-point motion is large, and its effect on the force constants is left out. In our test, r²SCAN gave LiH 1.5 times its measured conductivity, and NaH 3 times a pressed pellet's.", "In its harmonic spectrum, by frozen waves, a mode at Γ or on the zone's boundary is too soft, beside the calculation's noise, to be sure of its frequency or that it's real."]}, "run_times": {"this_property": ["Drawing of randomly displaced supercells: 9 s on 4 vCPUs (AMD EPYC).", "r²SCAN single point, 146 runs: from 6 s (126 atoms, 2 k-points) to 58 s (168 atoms, 4 k-points) on 16 vCPUs, summing to 41 min.", "r²SCAN DFPT permittivity and Born charges with their ground state (42 atoms, 3×3×3 k-mesh, further k-points of its own for the field's response): 22 s on 16 vCPUs (AMD EPYC).", "phono3py and FourPhonon, phonon Boltzmann transport with three-phonon scattering and randomly sampled four-phonon processes, after a fit of force constants to given forces (42 atoms, 125 three-phonon q-points): 67 min on 16 vCPUs (Intel Xeon).", "Together these used 29 vCPU-hours."]}}